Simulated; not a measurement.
{"formula": "RbBa2Os3O12", "space_group": "R-3m", "property": "magnetic ground state among collinear orders", "method": {"name": "r²SCAN", "program": "dft", "known_error": "On oxides and halides that come out as metals without a U in our tests, it told rightly whether a magnet has a net moment or is an antiferromagnet in 25 of 44, and gave moments to 32 of 38 that have no magnetic order. Its competing phases and elements may have used any of our builds. Put on one zero, their energies agreed within 0.13 meV per atom in nine of ten, but about one magnetic run in fifty ended in another state."}, "notes": ["The moments are spins alone, and a site's is that within a sphere whose radius is about 0.4 of its atom's shortest bond.", "A label such as O2 counts that element's sites, in the structure's order.", "The values with spin–orbit coupling rest on a further run, with no atom moved and the spins started along c. All the others leave it out.", "Without a U, r²SCAN can turn an insulating oxide or halide with moments into a metal.", "r²SCAN can give a metal moments that are too large, or that the real one lacks, and can choose the wrong order."], "caution": "Some of these results are doubtful; see the notes after them.", "values": {"magnetic_order": "ferromagnetic", "kind_of_order_is_decided_in_this_method": false, "net_moment_μB_per_formula_unit": 1.0, "magnetisation_T": 0.045, "site_moments_μB": {"Os": 0.13, "O2": 0.04}, "spin_polarisation_at_fermi_level_percent": -96, "whole_band_gap_of_the_insulating_spin_eV": 0.47, "with_spin_orbit": {"net_spin_moment_μB_per_formula_unit": 1.0}, "without_it_on_the_same_k_points": {"net_spin_moment_μB_per_formula_unit": 1.0}, "list_of_orders": [{"order": "parallel spins", "energy_meV_per_magnetic_atom": 0}, {"order": "no moments", "energy_meV_per_magnetic_atom": 17.4}]}, "structure": {"cell": {"a": 7.26, "c": 17.006}, "sites": [["Rb", "3a", 0, 0, 0], ["Ba", "6c", 0, 0, 0.3938], ["Os", "9d", 0.5, 0, 0.5], ["O", "18h", 0.1271, 0.8729, 0.733], ["O", "18h", 0.1361, 0.8639, 0.1437]], "relaxed_in": "r²SCAN", "starting_structure": "a calculated one from the Alexandria database"}, "ground_state": {"method": "r²SCAN", "program": "dft", "energy_above_hull_meV_per_atom": 28}, "notes_on_the_results": {"notes": ["By their coarse meshes of k-points, the list's energies can be several meV off.", "The polarisation is averaged over about 0.1 eV, and is negative since it favours the minority spin.", "The magnetic order is undecided, since a rougher run with opposed spins, which are slight within the atomic spheres, ended near or below parallel spins and wasn't followed up. The values are for the lowest of the other states.", "No state is clearly lower than this one, of those found from seven collinear starts. The list's distances and energies, per Os, are from rougher runs with fewer k-points, on the structure relaxed from parallel spins. With the two compared states relaxed and with the full k-points, the best other state lies 17.7 meV per Os higher. One rougher run, whose opposed spins are slight within the atomic spheres, ended level with parallel spins, and isn't counted among the other states. So parallel spins may lead by less or not at all.", "It is a half-metal, with its gap in the majority spin."]}}